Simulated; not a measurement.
{"formula": "CaIn2As2", "space_group": "P6_3/mmc", "property": "effective masses", "method": {"name": "r²SCAN+rVV10 without spin–orbit coupling or phonons, as the bare bands' conductivity masses, averaged over each edge's carriers at 300 K", "program": "The DFT code and BoltzTraP2 26.3.1", "known_error": "In our tests against HSE06 with spin–orbit coupling, r²SCAN's mean masses were 8% off for the electrons of 12 semiconductors and 13% off for the holes of nine, which were mostly too light."}, "notes": ["A carrier's mass is the harmonic mean over directions.", "The distance to the next band is the least at one k-point, among the states within 0.1 eV of the edge."], "caution": "The crystal's structure or ground state is in some doubt; see the notes after the results.", "values": {"electron_mass_mₑ": 0.079, "electron_masses_by_direction_mₑ": {"in the ab plane": 0.11, "along c": 0.051}, "electron_density_of_states_mass_mₑ": 0.077, "effective_density_of_conduction_states_at_300_K_per_cm3": 5.4e+17, "conduction_bottom_at": "Γ", "distance_to_the_next_conduction_band_eV": 0.95, "hole_mass_mₑ": 0.14, "hole_masses_by_direction_mₑ": {"in the ab plane": 0.7, "along c": 0.052}, "hole_density_of_states_mass_mₑ": 0.29, "effective_density_of_valence_states_at_300_K_per_cm3": 3.9e+18, "valence_top_at": "Γ", "distance_to_the_next_valence_band_eV": 0.85}, "structure": {"cell": {"a": 4.154, "c": 17.7}, "sites": [["Ca", "2a", 0, 0, 0], ["In", "4f", "1/3", "2/3", 0.1714], ["As", "4f", "1/3", "2/3", 0.6024]], "relaxed_in": "r²SCAN+rVV10", "starting_structure": "a calculated one, made by putting other elements into a structure from the Materials Project or the Crystallography Open Database and relaxing it with the learned potential PET-OMat"}, "ground_state": {"method": "r²SCAN+rVV10", "program": "dft", "energy_above_hull_meV_per_atom": 0, "magnetic_order": "none"}, "notes_on_the_results": {"notes": ["The remaining notes are on the crystal's structure and ground state.", "In r²SCAN+rVV10, a gap as narrow as this crystal's is often half the real one, or less."]}, "run_times": {"this_property": ["r²SCAN+rVV10 single point with band energies (10 atoms, 128 k-points, bands at 28 k-points): 16 s on 4 vCPUs (AMD EPYC).", "r²SCAN+rVV10 single point with band energies, 5 runs (10 atoms, 128 k-points): from 8 s (bands at 78 k-points) to 18 s (bands at 320 k-points) on 16 vCPUs (AMD EPYC), summing to 62 s.", "BoltzTraP2, band interpolation and Boltzmann transport (10 atoms, 3 bands, 222 irreducible k-points): 23 s on 4 vCPUs (AMD EPYC).", "Together these used 19 vCPU-minutes."]}}